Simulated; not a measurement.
{"material": "A free film of monoclinic (P2₁/c) ZrO2 with (-111) faces, 6 layers of cations thick, at its crystal's own lattice, bare, doped with 1 × (1 Zn for Zr and 1 O vacancy) in the cell", "series": ["A free film of monoclinic (P2₁/c) ZrO2 with (-111) faces, 6 layers of cations thick, at its crystal's own lattice, bare, doped with 1 × (a dopant's neutral group) in the cell. What changes is the dopant.", "A free film of a compound in the phase monoclinic (P2₁/c) with (-111) faces, 6 layers of cations thick, at its crystal's own lattice, bare, doped with 1 × (1 Zn for the host's cation and 1 O vacancy) in the cell. What changes is the compound.", "A free film of ZrO2, 6 layers of cations thick, with 4 in each, at its crystal's own lattice, doped with 1 × (1 Zn for Zr and 1 O vacancy) in the cell. What changes is the phase and its face."], "method": "Plane-wave PAW DFT in VASP 6.6.1, with static nuclei and a 600 eV cutoff, on a neutral periodic film of Zr23ZnO47 with 14 Å of vacuum and a dipole correction. It was cut from the crystal's r²SCAN+rVV10 structure (indexed on a cell of 5.130, 5.234 and 5.291 Å at 90.0°, 99.1° and 90.0°), with a face of 6.760 × 7.328 Å at 63.6°. Energies are on a 1×2 k-mesh that is shifted off Γ. Levels are on a 2×2 one with Γ, which can miss a band's edge, and so are HSE06's energies, as differences from r²SCAN+rVV10's. One-shot HSE06 is HSE06's energy and levels on r²SCAN+rVV10's orbitals, without self-consistency. There is no vibrational energy, substrate or electrode. The cell has 24 cation sites, 4 in each layer, so the dopants aren't dilute. At each depth the learned potential PET-MAD, with an electrostatic term of ours, searched their sites and surroundings, from the undoped film's r²SCAN+rVV10 structure. The dopants stay in the named layers of cations, or for an anion beside them, and anything that only balances their charge may lie about a layer further. The middle is only 2 layers under a face's, so it isn't the bulk. It is both central layers, which dopants may share, so the sign of the vacuum's step there can depend on which the search took. r²SCAN+rVV10 relaxed the lowest few, with every atom free and steps from PET-MAD, and the other functionals' values are single points on the lowest that keeps the phase, or failing that the lowest. For the solution energy the undoped film takes up 1 cation of wurtzite ZnO and gives off 1 cation of monoclinic ZrO2. By our own mark, a doped film keeps its phase if the bonds of the half of its cations that lie furthest from the dopants are, as vectors, within 0.16 Å of the undoped film's on average.", "known_errors": ["r²SCAN+rVV10's segregation energies, against 4 estimated from annealed surfaces (Y in ZrO2 and Al2O3, Ca in MgO and Mg in Al2O3): 143% off on average (our mark is 50%), and 3 are too large in size; 4 of 4 have the right sign. This missed our marks. Their trends across dopants, and the solution energies, are unchecked.", "The crystals' ionisation energies in HSE06, one-shot or self-consistent, against 9 from photoemission on oxides and GaN: 7% off on average (our mark is 10%), and 3 are too large in size; the changes between them are 71% off (mark 50%), and 24 of 27 go the right way. This missed our marks.", "A search with twice the effort, from another seed, found a lower form, by over 0.05 eV a cell, in 3 of 35 of the dopants' depths that keep their phase. The largest gain was 1.05 eV a cell, or 70% of their mean solution energy.", "In PBEsol, Quantum ESPRESSO's energies for each area differ from VASP's by 1.1% on average, in 82 of our bare films.", "On average over the 319 of our bare ZrO2 films that had both, one-shot HSE06 differs from self-consistent HSE06 by 0.2% in the energy for each area, +0.05 eV (+0.6%) in the ionisation energy and +0.12 eV (+2.4%) in the gap.", "A dopant's own empty level may be further off. One-shot gaps are wider than self-consistent ones by 10% in TiO2, 32% in CeO2, and within 5% of them in our other compounds that had both.", "A doped film often has several nearly tied forms, and which is lowest can change the vacuum's step by 1 eV, or as much as its whole size."], "thickness_at_the_crystal's_density_nm": 1.9, "segregation_energy_eV_per_Zn": {"about": "The film's energy with the dopants there, over that with them in its middle.", "in the top layer": {"r²SCAN+rVV10": -1.847, "r²SCAN": -1.724, "PBEsol": -1.708, "LDA": -1.914, "one-shot HSE06": -1.73, "methods_agree_on_the_sign": "yes"}, "in the second layer": {"r²SCAN+rVV10": -0.638, "r²SCAN": -0.518, "PBEsol": -0.475, "LDA": -0.605, "one-shot HSE06": -0.459, "methods_agree_on_the_sign": "yes"}}, "about_the_edges": "Against the vacuum beside each face. The film's own edges are its last filled and first empty levels, wherever in the film they lie.", "the_undoped_film's_own_edges_eV": {"r²SCAN+rVV10": {"top": {"ionisation_energy": 6.85, "electron_affinity": 2.96}, "bottom": {"ionisation_energy": 6.85, "electron_affinity": 2.95}, "gap": 3.89}, "one-shot HSE06": {"top": {"ionisation_energy": 7.6, "electron_affinity": 2.52}, "bottom": {"ionisation_energy": 7.59, "electron_affinity": 2.52}, "gap": 5.08}}, "about_the_sites": "Coordinations are Hoppe's effective ones, with their weighted bond lengths, and charges are Bader's. A vacancy's place is the undoped film's O site that is left over when the others are paired with the doped film's anions. Those often move so that two or more sites share the vacancy, and another of them, a few Å away, could then as well have been given.", "with_the_dopants": {"in the top layer": {"search": "PET-MAD relaxed 575 starts, of which 0 left the phase, and r²SCAN+rVV10 relaxed 1. Of PET-MAD's starts, 3 came from the forms that like dopants or hosts take.", "r²SCAN+rVV10_change_in_the_bonds_far_from_them_A": 0.02, "that_change_in_each_layer_from_the_top_A": [0.49, 0.1, 0.05, 0.02, 0.01, 0.01], "solution_energy_eV_per_Zn": {"r²SCAN+rVV10": 0.415, "r²SCAN": 0.411, "PBEsol": 0.388, "LDA": 0.418, "one-shot HSE06": 0.331, "methods_agree_on_the_sign": "yes"}, "change_from_the_undoped_film_in_the_top's_vacuum_over_the_bottom's_eV": {"r²SCAN+rVV10": 0.08, "r²SCAN": 0.08, "PBEsol": 0.08, "LDA": 0.08}, "the_film's_own_edges_eV": {"r²SCAN+rVV10": {"top": {"ionisation_energy": 6.89, "electron_affinity": 3.02}, "bottom": {"ionisation_energy": 6.81, "electron_affinity": 2.93}, "gap": 3.87}, "one-shot HSE06": {"top": {"ionisation_energy": 7.68, "electron_affinity": 2.58}, "bottom": {"ionisation_energy": 7.59, "electron_affinity": 2.49}, "gap": 5.1}}, "r²SCAN+rVV10_sites": [{"what": "Zn", "depth_under_the_top_layer_A": 0.03, "coordination": 3.5, "bond_A": 1.99, "bader_charge_e": 1.33}, {"what": "O vacancy", "depth_under_the_top_layer_A": -1.35, "distances_to_those_before_A": [2.44]}]}, "in the second layer": {"search": "PET-MAD relaxed 628 starts, of which 0 left the phase, and r²SCAN+rVV10 relaxed 4. Of PET-MAD's starts, 8 came from the forms that like dopants or hosts take. The others ended +0.41, +0.56 and +0.58 eV from this one.", "r²SCAN+rVV10_change_in_the_bonds_far_from_them_A": 0.07, "that_change_in_each_layer_from_the_top_A": [0.86, 0.5, 0.2, 0.1, 0.06, 0.05], "solution_energy_eV_per_Zn": {"r²SCAN+rVV10": 1.625, "r²SCAN": 1.617, "PBEsol": 1.621, "LDA": 1.727, "one-shot HSE06": 1.601, "methods_agree_on_the_sign": "yes"}, "change_from_the_undoped_film_in_the_top's_vacuum_over_the_bottom's_eV": {"r²SCAN+rVV10": -0.02, "r²SCAN": -0.02, "PBEsol": -0.01, "LDA": -0.01}, "the_film's_own_edges_eV": {"r²SCAN+rVV10": {"top": {"ionisation_energy": 6.81, "electron_affinity": 2.88}, "bottom": {"ionisation_energy": 6.84, "electron_affinity": 2.9}, "gap": 3.93}, "one-shot HSE06": {"top": {"ionisation_energy": 7.56, "electron_affinity": 2.41}, "bottom": {"ionisation_energy": 7.59, "electron_affinity": 2.43}, "gap": 5.16}}, "r²SCAN+rVV10_sites": [{"what": "Zn", "depth_under_the_top_layer_A": 3.32, "coordination": 5.1, "bond_A": 2.094, "bader_charge_e": 1.38}, {"what": "O vacancy", "depth_under_the_top_layer_A": 1.7, "distances_to_those_before_A": [2.17]}]}, "in the middle": {"search": "PET-MAD relaxed 577 starts, of which 3 left the phase, and r²SCAN+rVV10 relaxed 3. Of PET-MAD's starts, 5 came from the forms that like dopants or hosts take. The others ended +0.02 and +0.03 eV from this one.", "r²SCAN+rVV10_change_in_the_bonds_far_from_them_A": 0.05, "that_change_in_each_layer_from_the_top_A": [0.1, 0.26, 0.34, 0.07, 0.03, 0.02], "solution_energy_eV_per_Zn": {"r²SCAN+rVV10": 2.262, "r²SCAN": 2.136, "PBEsol": 2.096, "LDA": 2.332, "one-shot HSE06": 2.06, "methods_agree_on_the_sign": "yes"}, "change_from_the_undoped_film_in_the_top's_vacuum_over_the_bottom's_eV": {"r²SCAN+rVV10": -0.4, "r²SCAN": -0.4, "PBEsol": -0.36, "LDA": -0.37}, "the_film's_own_edges_eV": {"r²SCAN+rVV10": {"top": {"ionisation_energy": 6.45, "electron_affinity": 2.76}, "bottom": {"ionisation_energy": 6.84, "electron_affinity": 3.15}, "gap": 3.69}, "one-shot HSE06": {"top": {"ionisation_energy": 7.2, "electron_affinity": 2.3}, "bottom": {"ionisation_energy": 7.59, "electron_affinity": 2.69}, "gap": 4.9}}, "r²SCAN+rVV10_sites": [{"what": "Zn", "depth_under_the_top_layer_A": 6.21, "coordination": 4.5, "bond_A": 2.073, "bader_charge_e": 1.36}, {"what": "O vacancy", "depth_under_the_top_layer_A": 5.11, "distances_to_those_before_A": [2.27]}]}}, "r²SCAN+rVV10_structure_with_the_dopants_in_the_top_layer": {"cell_A": [[6.76, 0.0, 0.0], [3.255, 6.566, 0.0], [0.0, 0.0, 31.9]], "fractional_positions": {"O": "0.4018 0.4473 0.7807; 0.8194 0.9968 0.7786; 0.0887 0.1609 0.7660; 0.8159 0.5402 0.7644; 0.4873 0.1598 0.7291; 0.0511 0.6923 0.7254; 0.4381 0.7946 0.7192; 0.7788 0.2534 0.6960; 0.1428 0.3572 0.6830; 0.7129 0.8721 0.6755; 0.3891 0.5206 0.6582; 0.1153 0.9028 0.6547; 0.7939 0.5469 0.6340; 0.3524 0.0690 0.6291; 0.7252 0.1761 0.6172; 0.0848 0.6138 0.5941; 0.4476 0.7265 0.5832; 0.0098 0.2473 0.5777; 0.6898 0.8951 0.5610; 0.4147 0.2729 0.5520; 0.0956 0.9201 0.5347; 0.6567 0.4405 0.5289; 0.0162 0.5587 0.5171; 0.3911 0.9776 0.4957; 0.7510 0.0954 0.4837; 0.3121 0.6176 0.4779; 0.9925 0.2652 0.4621; 0.7163 0.6414 0.4509; 0.3986 0.2893 0.4357; 0.9586 0.8106 0.4295; 0.3177 0.9322 0.4177; 0.6930 0.3457 0.3959; 0.0572 0.4620 0.3845; 0.6139 0.9885 0.3784; 0.2989 0.6327 0.3638; 0.0202 0.0117 0.3513; 0.7065 0.6589 0.3363; 0.2617 0.1818 0.3295; 0.6214 0.2921 0.3174; 0.0078 0.7101 0.2975; 0.3616 0.8374 0.2865; 0.9161 0.3614 0.2805; 0.5920 0.0058 0.2552; 0.3240 0.3690 0.2482; 0.0255 0.0355 0.2361; 0.5595 0.5464 0.2330; 0.9382 0.6779 0.2193", "Zr": "0.7177 0.2903 0.7590; 0.1742 0.3854 0.7510; 0.7117 0.8335 0.7418; 0.5074 0.2133 0.6658; 0.0358 0.6592 0.6570; 0.4683 0.7619 0.6552; 0.9913 0.2113 0.6451; 0.8081 0.5861 0.5669; 0.3356 0.0316 0.5588; 0.7706 0.1338 0.5536; 0.2952 0.5826 0.5451; 0.1132 0.9553 0.4671; 0.6379 0.4018 0.4592; 0.0719 0.5044 0.4543; 0.5964 0.9514 0.4458; 0.4153 0.3240 0.3685; 0.9410 0.7727 0.3600; 0.3806 0.8680 0.3540; 0.8985 0.3243 0.3467; 0.2389 0.1406 0.2642; 0.7286 0.6912 0.2640; 0.6795 0.2487 0.2555; 0.1926 0.6926 0.2470", "Zn": "0.1582 0.8848 0.7493"}}, "run_times": ["a crystal's r²SCAN+rVV10 relaxation in VASP, with steps from PET-MAD (12 atoms): 274 s on 16 vCPUs (AMD EPYC).", "a search of the faces with the learned potential PET-MAD, 2 runs (72 atoms): 107 to 313 s each on 16 vCPUs (Intel Xeon).", "a film's r²SCAN+rVV10 relaxation in VASP, with steps from PET-MAD, 9 runs (71 to 72 atoms): 894 to 1,934 s each on 16 vCPUs (AMD EPYC).", "a search of the dopants' sites with the learned potential PET-MAD, 12 runs (71 atoms): 169 to 353 s each on 32 vCPUs (AMD EPYC, Intel Xeon).", "a search of the dopants' sites with the learned potential PET-MAD, 3 runs (71 atoms): 89 to 121 s each on 8 vCPUs (AMD EPYC, Intel Xeon).", "a film's single points in VASP, in r²SCAN+rVV10, r²SCAN, PBEsol and the LDA, with Bader's charges by critic2, 4 runs (71 to 72 atoms): 1,430 to 1,955 s each on 16 vCPUs (AMD EPYC, Intel Xeon).", "a film's one-shot HSE06 single point in VASP, after one in r²SCAN+rVV10, 4 runs (71 to 72 atoms): 1,086 to 2,227 s each on 32 vCPUs (AMD EPYC, Intel Xeon).", "a crystal's single points in VASP, in r²SCAN+rVV10, r²SCAN, PBEsol and the LDA, with Bader's charges by critic2, 2 runs (4 to 12 atoms): 147 to 253 s each on 8 vCPUs (AMD EPYC).", "a crystal's one-shot HSE06 single point in VASP, after one in r²SCAN+rVV10, 3 runs (4 to 12 atoms): 64 to 276 s each on 8 vCPUs (AMD EPYC).", "a crystal's r²SCAN+rVV10 relaxation in VASP, with steps from PET-MAD (4 atoms): 177 s on 8 vCPUs (AMD EPYC).", "a crystal's single points in VASP, in r²SCAN+rVV10, r²SCAN, PBEsol and the LDA, with Bader's charges by critic2 (12 atoms): 179 s on 16 vCPUs (AMD EPYC)."]}